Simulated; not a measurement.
{"formula": "LiF", "space_group": "Fm-3m", "property": "refractive index and optical absorption", "method": {"name": "r²SCAN by independent particles, moved to HSE06's gap, without excitons, local fields, phonons or spin–orbit coupling", "program": "dft", "known_error": "In our tests on 54 crystals with direct gaps over 1.2 eV, it missed the refractive index measured below the gap by 3% on average, while Abbe numbers were about a quarter too high, and absorption near the edge was often only half the measured."}, "notes": ["The onsets rest on HSE06's gap, which is too narrow in such halides, and leave out excitons, which lower a real edge and so take back part of that error. In our tests on five, that gap lay from 1.5 eV under the measured edge of absorption to 0.3 above it.", "The remaining notes are on the crystal's structure and ground state.", "The gap of a halide in r²SCAN is typically 25 to 35% too narrow, by our tests."], "caution": "The crystal's structure or ground state is in some doubt; see the notes after the results.", "structure": {"cell": {"a": 3.99}, "sites": [["Li", "4a", 0, 0, 0], ["F", "4b", 0.5, 0.5, 0.5]], "relaxed_in": "r²SCAN", "starting_structure": "a measured one from the Crystallography Open Database"}, "values": {"refractive_index_at_long_wavelengths": 1.39, "electronic_permittivity": 1.92, "refractive_index_at_589_nm": 1.39, "abbe_number": 140, "onset_of_direct_absorption_at_1_per_μm_eV": 11.67, "onset_above_band_gap_eV": 0.0, "onset_of_direct_absorption_at_10_per_μm_eV": 11.85, "direct_absorption_at_589_nm_per_μm": 0, "efficiency_of_an_ideal_solar_cell_0.5_μm_thick_by_direct_absorption_percent": 0.0}, "measured": ["The measured optical gap is 12.61 eV, at an unstated temperature, taken here to be of the form with space group Fm-3m (quoted by Sharma and Sierka, Journal of Chemical Theory and Computation, 2024).", "The measured electronic permittivity is 1.92 (quoted by Riemelmoser et al., Nature Communications, 2026).", "The measured refractive index is 1.391, for light of 589 nm (quoted by Swanson and Tatge, 1953).", "A measured optical gap includes the effect of vibrations, which usually narrow it, by as much as 1 eV in the widest gaps. The exciton's binding lowers it too, and only some calculations include that. It can lie above a calculated one where the gap is indirect or forbidden, or where it is read from a Tauc plot, which depends on the kind of transition that is assumed.", "An index that is measured with visible or near-infrared light lies above its long-wavelength limit, and the more so the nearer the light is to the gap.", "Measured: electronic permittivity 2.", "Measured: electronic permittivity 1.9 (from n squared).", "Measured: electronic permittivity 1.936 (at 589 nm, at sodium D line, not extrapolated to infinite wavelength).", "Measured: refractive index 1.3915 (at 589 nm).", "Measured: refractive index 1.392 (single crystal, visible).", "Measured: refractive index 1.36 (at 3500 nm)."], "ground_state": {"method": "r²SCAN", "program": "dft", "energy_above_hull_meV_per_atom": 0, "magnetic_order": "none"}, "notes_on_the_results": {"notes": ["Every transition is moved up by 1.34 eV, which makes the least direct gap 11.67 eV, as in HSE06. That is also its band gap.", "The transition across r²SCAN's least direct gap, at Γ, is allowed: its Kane energy 2|p|²/m is 8.98 eV, as a mean over polarisations. That is summed over the 3 transitions within about 0.03 eV of the lowest.", "Up to 19 eV, the mean ε₂, smoothed, has a peak of 2.6 at 13.8 eV.", "The remaining notes are on the crystal's structure and ground state.", "Learned potentials relaxed some other structures of this formula and put them higher, and DFT didn't calculate them, so one may still be lower."]}, "run_times": {"this_property": ["HSE06 single point with band energies (2 atoms, 7×7×7 k-mesh, bands at 2 k-points): 4 s on 16 vCPUs (AMD EPYC).", "r²SCAN single point with independent-particle optics, 2 runs (2 atoms, 10×10×10 k-mesh): 2 s (1 k-point for the optics, 5 empty bands) and 3 s (7 empty bands) on 4 vCPUs (AMD EPYC).", "Together these used 84 vCPU-seconds."]}}